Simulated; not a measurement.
{"formula": "MnS2", "space_group": "R-3m", "property": "effective masses", "method": {"name": "r²SCAN+rVV10 without spin–orbit coupling or phonons, as the bare bands' conductivity masses, averaged over each edge's carriers at 300 K", "program": "The DFT code and BoltzTraP2 26.3.1", "known_error": "We have no test on magnets, whose masses depend strongly on the functional."}, "notes": ["A carrier's mass is the harmonic mean over directions.", "The distance to the next band is the least at one k-point, among the states within 0.1 eV of the edge.", "The moments are held in their order, which a real crystal may have lost at 300 K. Another order, even of nearly the same energy, can halve or double a heavy mass.", "Coordinates of k are in the reciprocal axes of the conventional cell.", "The remaining notes are on the crystal's structure and ground state.", "Without a U, the gap in r²SCAN+rVV10 of a compound with moments on an open d shell can be several times too narrow.", "r²SCAN+rVV10 can choose the wrong magnetic order, or give one to a crystal that really has none."], "caution": "Some of these results are doubtful; see the notes after them.", "structure": {"cell": {"a": 3.355, "c": 34.104}, "sites": [["Mn", "6c", 0, 0, 0.0825], ["S", "6c", 0, 0, 0.2124], ["S", "6c", 0, 0, 0.3776]], "relaxed_in": "r²SCAN+rVV10", "starting_structure": "a calculated one from the Open Quantum Materials Database"}, "values": {"electron_mass_mₑ": 1.0, "electron_masses_by_direction_mₑ": {"in the ab plane": 0.69, "along c": 36}, "electron_density_of_states_mass_mₑ": 5.3, "effective_density_of_conduction_states_at_300_K_per_cm3": 3.1e+20, "conduction_bottom_at": "zone-boundary point k = (0.5, 0, 0.5)", "distance_to_the_next_conduction_band_of_its_spin_eV": 0.47, "hole_mass_mₑ": 1.3, "hole_masses_by_direction_mₑ": {"in the ab plane": 1.4, "along c": 1.3}, "hole_density_of_states_mass_mₑ": 3.8, "effective_density_of_valence_states_at_300_K_per_cm3": 1.9e+20, "valence_top_at": "Γ", "distance_to_the_next_valence_band_of_its_spin_eV": 0.0}, "ground_state": {"method": "r²SCAN+rVV10", "program": "dft", "energy_above_hull_meV_per_atom": 0, "magnetic_order": "antiferromagnetic", "kind_of_order_is_decided_in_this_method": false}, "notes_on_the_results": {"notes": ["Two bands of one spin meet at the valence top, to within 5 meV.", "HSE06 puts the conduction bottom near k = (0.25, 0.25, 1.5), so the electrons' masses may differ from these.", "The real crystal may be a metal, without these band edges.", "The remaining notes are on the crystal's structure and ground state.", "The magnetic order is undecided, since the lowest states are too close to rank with confidence.", "The gap depends on the order: in r²SCAN+rVV10 and on the same k-points, another state, with a net moment of 3.0 μB per formula unit, has a gap that is 0.28 eV narrower."]}, "run_times": {"this_property": ["r²SCAN+rVV10 single point with band energies (6 atoms, 432 k-points, bands at 49 k-points, spin-polarised): 19 s on 4 vCPUs (Intel Xeon).", "r²SCAN+rVV10 single point with band energies, 5 runs (6 atoms, 432 k-points, spin-polarised): from 17 s (bands at 256 k-points) to 28 s (bands at 290 k-points) on 16 vCPUs (Intel Xeon), summing to 1.7 min.", "BoltzTraP2, band interpolation and Boltzmann transport (6 atoms, 14 bands, 709 irreducible k-points): 36 s on 4 vCPUs (Intel Xeon).", "Together these used 31 vCPU-minutes."]}}